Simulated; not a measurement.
{"formula": "Tl2Ac2HfS6", "space_group": "C2/m", "property": "relaxed structure and formation energy", "method": {"name": "r²SCAN+rVV10", "program": "our DFT code", "known_error": "On compounds with a large volume per atom in our tests, it missed measured formation enthalpies by 0.06 eV per atom and volumes by 1.7% on average."}, "notes": ["A learned potential took the relaxation's first steps, and DFT finished it. No distortion of lower symmetry was looked for, except any that an order of spins or orbitals brings, so the crystal may be unstable against one.", "The values with spin–orbit coupling rest on a further run, with no atom moved. All the others leave it out. In our tests on six compounds, our DFT code and VASP differed by 0.01 eV per atom on average in the coupling's effect on the formation energy.", "The hull is built from a list of measured and predicted phases of these elements, in the same method. Most of those were relaxed by a learned potential and then loosely by DFT, which in a few left the potential's cell as it was.", "In our tests the cohesive energies of 22 transition metals missed by 0.4 eV per atom on average, and a compound carries its elements' errors in proportion.", "Without spin–orbit coupling, which lowers free atoms of Tl, Pb, Bi and Po, the cohesive energy is too high.", "A label such as S1 counts that element's sites, in the structure's order.", "Our list of phases has no other structure of this formula, so none was compared.", "Actinium has no stable isotope, so this crystal is radioactive.", "The gap in r²SCAN+rVV10 is typically 20 to 30% too narrow, by our tests."], "values": {"formation_energy_eV_per_atom": -1.702, "energy_above_hull_meV_per_atom": 114, "cohesive_energy_eV_per_atom": 5.11, "band_gap_eV": 1.9, "gap_is_direct": false, "least_direct_gap_eV": 2.37, "density_g_per_cm3": 6.19, "volume_Å3_per_atom": 30.07, "magnetic_order": "none", "formation_energy_with_spin_orbit_eV_per_atom": -1.671, "band_gap_with_spin_orbit_eV": 1.86, "least_direct_gap_with_spin_orbit_eV": 2.32, "dimensions_of_bonding": 3, "is_polar": false, "nearest_neighbours_Å": {"Hf–S": 2.58, "Ac–S": 2.95, "Tl–S": 3.11}, "neighbours": {"Tl": "6 S (2 at 3.11, 2 at 3.17 and 2 at 3.44 Å) [TlS₆ octahedron, uneven bonds, angles 72 to 102°]", "Ac": "6 S (2 at 2.95, 2 at 2.96 and 2 at 3.00 Å) [AcS₆ octahedron, angles 75 to 99°]", "Hf": "6 S (4 at 2.58 and 2 at 2.59 Å) [HfS₆ octahedron]", "S1": "1 Hf at 2.59 Å, 2 Ac at 3.00 Å and 2 Tl at 3.11 Å", "S2": "1 Hf at 2.58 Å, 2 Ac at 2.95 and 2.96 Å and 2 Tl at 3.17 and 3.44 Å"}, "lowest_mixture_of_other_formulas": [{"formula": "Ac2HfS5", "space_group": "Pnma", "share_of_atoms": 0.397, "formation_energy_eV_per_atom": -2.325, "structure_is_by_analogy": true}, {"formula": "Tl4HfS4", "space_group": "P-1", "share_of_atoms": 0.372, "formation_energy_eV_per_atom": -0.945, "structure_is_from": "the Materials Project"}, {"formula": "TlAc5S8", "space_group": "I-4", "share_of_atoms": 0.231, "formation_energy_eV_per_atom": -2.343, "structure_is_by_analogy": true}], "energy_above_that_mixture_meV_per_atom": 114}, "structure": {"cell": {"a": 7.332, "b": 12.443, "c": 7.643, "beta": 108.4}, "sites": [["Tl", "4g", 0, 0.1687, 0], ["Ac", "4h", 0, 0.3344, 0.5], ["Hf", "2c", 0, 0, 0.5], ["S", "4i", 0.2172, 0, 0.2909], ["S", "8j", 0.2146, 0.147, 0.7001]], "relaxed_in": "r²SCAN+rVV10", "before_relaxation": {"source": "a calculated one from the Alexandria database", "space_group": "C2/m", "cell": {"a": 7.363, "b": 12.499, "c": 7.819, "beta": 107.65}, "sites": [["Tl", "4g", 0, 0.1647, 0], ["Ac", "4h", 0, 0.3341, 0.5], ["Hf", "2c", 0, 0, 0.5], ["S", "4i", 0.2206, 0, 0.2968], ["S", "8j", 0.2114, 0.1479, 0.6947]]}}, "notes_on_the_results": {"notes": ["Through its 6 S, Tl shares edges with 3 Tl, 4 Ac and 2 Hf, and corners with 4 Ac and 2 Hf. Through its 6 S, Ac shares edges with 4 Tl, 3 Ac and 3 Hf, and corners with 4 Tl. Through its 6 S, Hf shares edges with 4 Tl and 6 Ac, and corners with 4 Tl.", "The formation energy is relative to hcp Tl, fcc Ac, hcp Hf and orthorhombic S₈.", "No moments survive from a start with parallel spins.", "The band gap is indirect, from the zone-boundary point k = (0, 0, 0.5) to a point near k = (0.67, 0, −0.4). The least direct gap lies at a point near k = (0.63, 0, 0.06). Here k is in the reciprocal axes of the conventional cell."]}, "run_times": {"relaxation_and_ground_state": ["The learned potential PET-MAD, first guess at the structure, which DFT may not use (11 atoms): 13 s on 4 vCPUs (AMD EPYC).", "Our DFT code, r²SCAN+rVV10 single point, 2 runs (11 atoms): 38 s (3×3×3 k-mesh) and 83 s (30 k-points, spin-polarised) on 4 vCPUs (Intel Xeon).", "Our DFT code, r²SCAN+rVV10 relaxation, 2 runs (11 atoms): 42 s (5×5×5 k-mesh, 2 steps) and 1.8 min (30 k-points, 10 steps) on 16 vCPUs (Intel Xeon).", "Our DFT code, r²SCAN+rVV10 single point with band energies, 2 runs (11 atoms, 30 k-points): 17 s (bands at 77 k-points) and 20 s (bands at 58 k-points) on 16 vCPUs (Intel Xeon).", "Our DFT code, r²SCAN+rVV10 single point with band energies (11 atoms, 30 k-points, bands at 10 k-points): 40 s on 4 vCPUs (Intel Xeon).", "Our DFT code, r²SCAN+rVV10+SOC single point with band energies (11 atoms, 3×3×3 k-mesh, bands at 13 k-points): 72 s on 16 vCPUs (Intel Xeon).", "Together these used 80 vCPU-minutes."]}}